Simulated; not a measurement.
{"formula": "CuPt2S4", "space_group": "P2/m", "property": "point defect", "of": {"defect": "Cu vacancy"}, "method": {"name": "HSE06 supercell at one k-point, with the atoms held where r²SCAN left them after a search in PBEsol, and corrected for its size", "program": "VASP 6.6.1, with our DFT code for the band gap and the permittivities, and pydefect 0.10.1 for the correction", "known_error": "This sort of defect wasn't checked systematically, but donors' levels deeper than 0.1 eV were 0.3 eV from measured ones on average, and anion vacancies' 0.5 eV."}, "notes": ["Charges from +3 to −1 were calculated, in a supercell of 56 atoms whose images lie 9.7 Å apart. There, at one mean-value k-point, away from Γ, VASP relaxed 13 defect structures with PBEsol, and then, with r²SCAN, the best at each charge that the defect held. A relaxation stops, often at its first step in the second functional, once it is predicted to gain under 4 meV more in the first or 8 meV in the second, and that gain is counted. One that runs out of steps may have up to 50 meV left. The size correction (after Kumagai and Oba) uses a static permittivity of 14 to 25 by axis.", "This method can miss carriers that trap themselves on low-spin Co in its oxides, so it may miss one on Pt here, and a shallow level may in truth be deep.", "A shallow level's depth isn't the hybrid's own, since the model takes its mass and permittivity from the study in r²SCAN.", "The remaining notes are on the crystal's structure and ground state.", "r²SCAN puts Cu's and Ag's filled d levels too high, so such a compound's gap is typically 0.6 to 1.1 eV too narrow, and can close."], "structure": {"cell": {"a": 6.23, "b": 6.931, "c": 6.417, "beta": 115.22}, "sites": [["Cu", "2m", 0.1612, 0, 0.3577], ["Pt", "1b", 0, 0.5, 0], ["Pt", "1h", 0.5, 0.5, 0.5], ["Pt", "2j", 0.5, 0.2484, 0], ["S", "2m", 0.2468, 0, 0.755], ["S", "2n", 0.2366, 0.5, 0.783], ["S", "4o", 0.2834, 0.2676, 0.2308]], "relaxed_in": "r²SCAN", "starting_structure": "a calculated one from the Materials Project"}, "values": {"host_band_gap_eV": 0.9, "stable_charges": [0, -1], "transition_levels": [{"charges": "0/-1", "above_valence_band_eV": 0.03, "below_conduction_band_eV": 0.87, "kind": "shallow acceptor"}]}, "ground_state": {"method": "r²SCAN", "program": "our DFT code", "energy_above_hull_meV_per_atom": 0, "magnetic_order": "none"}, "notes_on_the_results": {"notes": ["VASP then ran HSE06 on two of the defect's structures and on the perfect cell, with the atoms held. Those are the states that were stable in r²SCAN or might become so, and the hybrid hasn't tested any other charge. The valence-band top is the perfect cell's highest level, moved by r²SCAN's step from its k-point to the true top, and the gap of 0.9 eV is HSE06's by our DFT code. These values leave out spin–orbit coupling, which widens the ground state's gap by 0.07 eV.", "As the Fermi level rises through the gap, the defect's charge goes from 0 to −1. (0/−1) is shallow: no deeper state of its hole was found, and a hydrogen-like model with a calculated band mass of 0.73 free-electron masses binds it by roughly 0.033 eV. No positive state was found to be stable in the gap.", "Counting from the valence-band top, the study from r²SCAN's energies, in the same gap, has (0/−1) shallow, about 0.033 eV from the valence-band top by a hydrogen-like model.", "At a charge of −1, its 4 nearest S (at first 2.28 to 2.37 Å away) move by under 0.05 Å on average."]}, "run_times": {"this_property": ["Our DFT code, r²SCAN single point (14 atoms, 40 k-points): 9 s on 4 vCPUs (AMD EPYC).", "Our DFT code, HSE06 single point with band energies (14 atoms, 72 k-points, bands at 6 k-points): 4.0 min on 16 vCPUs (AMD EPYC).", "Our DFT code, HSE06 single point (14 atoms, 72 k-points): 3.0 min on 16 vCPUs (AMD EPYC).", "Our DFT code, r²SCAN single point with band energies (14 atoms, 90 k-points, bands at 4 k-points): 18 s on 4 vCPUs (AMD EPYC).", "Our DFT code, r²SCAN DFPT Γ-point phonons, permittivity and Born charges with their ground state (14 atoms, 168 k-points, further k-points of its own for the field's response): 4.8 min on 16 vCPUs (AMD EPYC).", "pydefect, finite-size charge corrections, 14 runs: 2 to 3 s each on 4 vCPUs, summing to 29 s.", "Its runs, timed or not, include those on the perfect crystal, and the semilocal search for the defect's structures."]}}